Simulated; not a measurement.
{"subject": "A step of wet etching: the Si–H bond of SiH–H on an edge of a ten-atom cage cut from silicon and capped with H, as on a (100) face, attacked in water by HO₂⁻, as an oxidant, with 3 further water molecules", "context": "The cluster is a free molecule that stands for one site of silicon, with no lattice to hold it. The etchant is met in the SC-1 clean. Clusters and etchants are crossed systematically, so this needn't be a workable etch, and one step's rate isn't a film's etch rate.", "cluster_smiles": "[SiH2]1[SiH]2[SiH2][SiH]3[SiH2][SiH]1[SiH2][SiH]([SiH2]2)[SiH:1]3[H:2]", "etchant_smiles": "[O-:3][OH:4]", "numbered_atoms": "1 is the centre, 2 leaves it, and 3 or an atom like it attacks, and parts from 4. Protons on N, O, S and halogens are free to move, so the names are of the starting forms.", "total_charge": -1, "method": {"search": "A learned potential (OrbMol-v2), with a correction for the solvent that we fitted to DFT, searched at random for the complexes, intermediates and saddles, with protons passing directly or by way of the other molecules. It kept only paths on which the named etchant breaks the named bond, though a water may bind the centre too, and which leave the cluster's other bonds whole. So an attack by another of the molecules, on another bond or on a capping group may be faster. Most of that search ran on a quicker network that we taught to copy the potential, which then refined the lowest. All structures are closed shells, so no path by way of radicals, or of the solid's own electrons and holes, was searched.", "structures_and_vibrations": "B3LYP-D4 in PySCF, in a C-PCM continuum of water with SMD's radii (but at least 2 Å for metals), then converged the lowest candidates, followed each saddle downhill to both its ends by relaxations in short steps, and gave the vibrations, by differences of its forces. Its basis is def2-SVP on H to F, and def2-TZVP on heavier atoms without the main groups' f functions, with diffuse functions on N, chalcogens and halogens. Every structure, vibration and energy here is from DFT or beyond. ", "energies": "Final energies are single points by PySCF, in the def2-TZVPD basis with density fitting, in SMD's continuum of water at 25 °C, with SMD18's radii for Br and I and at least 2 Å for each metal. Elements past Kr have def2's scalar-relativistic core potentials, and there is no other relativity, no spin–orbit coupling and no counterpoise correction. The second continuum is C-PCM, with 1.2 times the van der Waals radii (1.32 Å for H, and at least 2.4 Å for metals) and no surface tensions. The values in a vacuum are on the same structures. There most ions with two or more negative charges don't bind their last electrons, which only the basis holds in. CCSD(T) is a composite estimate of its basis limit in a vacuum, with ωB97M-V's solvation energy added: Hartree–Fock in quadruple zeta, MP2's correlation extrapolated from triple and quadruple zeta (both by PySCF), and Psi4's DLPNO-CCSD(T) less its local MP2 in triple zeta, with its normal cut-offs, but for a tight one on pairs and looser ones on triples. The bases are jun-cc-pV(n+d)Z for H, B to F and Al to Cl, cc-pwCVnZ for the d block, and aug-cc-pwCVnZ less its highest diffuse shell for the heavier p block, with core potentials from Cu on. The d block's outer cores and the heavier p block's d shells are correlated, and other cores are frozen. On 14 small reactions of ours, the local approximation was 0.014 eV (0.6% of their mean size) from canonical CCSD(T) on average, and at most 0.04 eV (3%), and bound every complex a little too weakly.", "charges_and_bond_orders": "Charges, Wiberg's bond orders (both in intrinsic atomic orbitals) and frontier levels are ωB97M-V's in SMD. Atoms are numbered by their lines in that point's own structure, and angles are in degrees.", "free_energies": "A free energy adds to each method's energy the zero-point and thermal terms of a rigid rotor and harmonic oscillator, with Grimme's free-rotor entropy for soft modes, at 1 mol/L. Each state is the lowest arrangement that was found for it, with no symmetry number or entropy of conformers, so values are for one bond. Changes of conformer and of hydrogen bonds, the moves of protons away from an intermediate's centre or within the reactants' and products' complexes, and a metal's uptake of water are all taken to be fast.", "barriers_and_rates": "The barrier is the largest rise in free energy along the path, from the separate reactants, their complex, or any intermediate that is reached before that rise's top. B3LYP-D4, with estimated thermal terms, judges which minima off the path are so reached. But where such a minimum seemed deep enough to raise the barrier, and its way in lay within about 30 kJ/mol of that top, ωB97M-V at 25 °C settles it for all methods. Every method's barrier is along the path that is lowest by ωB97M-V, which needn't be its own lowest. Rates are Eyring's, with no tunnelling or recrossing. The continuum is that of pure water at 25 °C at every temperature, which is a rough stand-in for a hot or concentrated bath, and its own entropy is counted in the energy. Bringing molecules together costs a gas's entropy here, so a barrier from the separate reactants probably grows too fast with temperature, by roughly 15 kJ/mol in 100 K, and these rates give no reliable activation energy."}, "known_errors": "These calculations missed their check against measurements, in every method. On 31 measured rates of molecules in water, ωB97M-V's barriers are 13 kJ/mol (17%) off on average, which is over a hundredfold in rate. It orders 49 of 53 clearly different pairs of molecules' rates rightly, but its differences are about as far off as the measured ones are large. Against 19 etch rates of Si, Ge and their compounds, each taken as one site's barrier, it's 27 kJ/mol (30%) off, and orders only 16 of 21 clear pairs rightly, so it doesn't predict selectivities. Its 22 activation energies are 30 kJ/mol (51%) too low on average. No molecule tested an oxidation, fluoride's attack on Si, or any bond of Si or Ge but Si–O, and nothing tested HfO₂, ZrO₂, a low-k film or any III–V compound but AlN. For Si–Si and Si–H bonds, ωB97M-V's barriers are 4 kJ/mol (5%) off on average against five etch rates of silicon, in baths with no oxidant. In our oxidations by peroxides, ωB97M-V is on average 14 kJ/mol (about 12% of the barrier) above CCSD(T) at 100 highest saddles whose O–O is over 1.7 Å, by up to 49, but on average level with it at 292 shorter ones. So a barrier with a long O–O is probably too high, and its choice between two mechanisms with unlike O–O lengths is unreliable. The products' complex is the lowest oxidised form that was found, which may lie further steps beyond the last saddle. In our own tests, three new searches in place of the one, with an earlier and less thorough way of following them up, moved 102 barriers by 4 kJ/mol (6%) on average, 13 of them by over 10, and by at most 26. Converging and vibrating the structures again in a triple-zeta basis on every atom moved 21 smaller cases' barriers by 1.2 kJ/mol (1.4%) on average, and by at most 4. The forces leave out the grid's response. Adding it, on a finer grid, moved 34 structures' free energies by 0.3 kJ/mol on average (0.4% of a typical barrier), and by at most 3.", "separate_reactants": {"about": "The zero of every level is the cluster alone at 1 mol/L, and the etchant together with its waters at 1 mol/L, each in the continuum. The etchant's waters are arranged as in a further search, for forms with fewer hydrogen bonds, whose softer vibrations lower the free energy. ", "cluster": {"centre": "Si10", "centre's_charge": 0.24, "centre's_neighbours": [{"atoms": "Si10–H25", "group": "H, which leaves", "length_ang": 1.49, "bond_order": 0.96, "charge": -0.1}, {"atoms": "Si10–Si4", "group": "SiH(Si)(Si)", "length_ang": 2.348, "bond_order": 0.99, "charge": 0.03, "angle_from_the_leaving_atom": 110}, {"atoms": "Si10–Si8", "group": "SiH(Si)(Si)", "length_ang": 2.347, "bond_order": 0.99, "charge": 0.03, "angle_from_the_leaving_atom": 110}, {"atoms": "Si10–H26", "group": "H", "length_ang": 1.49, "bond_order": 0.96, "charge": -0.1, "angle_from_the_leaving_atom": 108}], "highest_filled_eV": -9.508, "lowest_empty_eV": 0.382}, "etchant_with_its_waters": {"molecules": "HO₂⁻ + 3 H₂O", "highest_filled_eV": -8.871, "imaginary_modes_counted_as_real_per_cm": ["54i"]}}, "mechanism": "oxidation in several steps", "lowest_path_found": [{"point": "the reactants' complex", "molecules": "Si₁₀H₁₆ + HO₂⁻ + 3 H₂O", "free_energy_at_25_C_kJ_per_mol": {"PBE0-D3(BJ)": 48.8, "r²SCAN-D4": 40.6, "ωB97M-V in C-PCM": 39.9}, "energy_without_thermal_terms_by_ωB97M-V_kJ_per_mol": -33.2, "centre": "Si10", "centre's_charge": 0.26, "centre's_neighbours": [{"atoms": "Si10–H11", "group": "H, which leaves", "length_ang": 1.497, "bond_order": 0.94, "charge": -0.13}, {"atoms": "Si10–Si4", "group": "SiH(Si)(Si)", "length_ang": 2.341, "bond_order": 0.99, "charge": 0.04, "angle_from_the_leaving_atom": 106}, {"atoms": "Si10–Si8", "group": "SiH(Si)(Si)", "length_ang": 2.341, "bond_order": 0.99, "charge": 0.04, "angle_from_the_leaving_atom": 106}, {"atoms": "Si10–H31", "group": "H", "length_ang": 1.486, "bond_order": 0.95, "charge": -0.11, "angle_from_the_leaving_atom": 105}]}, {"point": "saddle 1", "what": "Between the two ends of its descents, Si10–O12 forms.", "unstable_mode_per_cm": "64i", "that_mode_mostly_changes": ["Si10–O12"], "free_energy_at_25_C_kJ_per_mol": {"PBE0-D3(BJ)": 51.5, "r²SCAN-D4": 46.7, "ωB97M-V in C-PCM": 46.3}, "energy_without_thermal_terms_by_ωB97M-V_kJ_per_mol": -22.6, "centre": "Si10", "centre's_charge": 0.34, "centre's_neighbours": [{"atoms": "Si10–H11", "group": "H, which leaves", "length_ang": 1.484, "bond_order": 0.95, "charge": -0.12}, {"atoms": "Si10–Si4", "group": "SiH(Si)(Si)", "length_ang": 2.387, "bond_order": 0.91, "charge": -0.02, "angle_from_the_leaving_atom": 100}, {"atoms": "Si10–Si8", "group": "SiH(Si)(Si)", "length_ang": 2.345, "bond_order": 0.98, "charge": 0.03, "angle_from_the_leaving_atom": 116}, {"atoms": "Si10–O12", "group": "O(O)", "length_ang": 2.509, "bond_order": 0.11, "charge": -0.55, "hydrogen_bonds_accepted": 2, "angle_from_the_leaving_atom": 77}, {"atoms": "Si10–H31", "group": "H", "length_ang": 1.487, "bond_order": 0.94, "charge": -0.12, "angle_from_the_leaving_atom": 113}]}, {"point": "intermediate 1", "what": "an adduct", "molecules": "Si₁₀H₁₇O₂⁻ + 3 H₂O", "free_energy_at_25_C_kJ_per_mol": {"PBE0-D3(BJ)": 28.5, "r²SCAN-D4": 22.6, "ωB97M-V in C-PCM": 18.4}, "energy_without_thermal_terms_by_ωB97M-V_kJ_per_mol": -49.5, "centre": "Si10", "centre's_charge": 0.57, "centre's_neighbours": [{"atoms": "Si10–H11", "group": "H, which leaves", "length_ang": 1.494, "bond_order": 0.89, "charge": -0.18}, {"atoms": "Si10–Si4", "group": "SiH(Si)(Si)", "length_ang": 2.366, "bond_order": 0.91, "charge": -0.01, "angle_from_the_leaving_atom": 122}, {"atoms": "Si10–Si8", "group": "SiH(Si)(Si)", "length_ang": 2.544, "bond_order": 0.69, "charge": -0.13, "angle_from_the_leaving_atom": 86}, {"atoms": "Si10–O12", "group": "O(O)", "length_ang": 1.859, "bond_order": 0.41, "charge": -0.56, "hydrogen_bonds_accepted": 1, "angle_from_the_leaving_atom": 92}, {"atoms": "Si10–H31", "group": "H", "length_ang": 1.494, "bond_order": 0.9, "charge": -0.17, "angle_from_the_leaving_atom": 116}]}, {"point": "saddle 2", "what": "Between the two ends of its descents, H11–O12 forms, Si10–H11 breaks, O12–O13 breaks and H33 moves from O14 to O13.", "unstable_mode_per_cm": "655i", "that_mode_mostly_changes": ["H11–O12", "O12–O13"], "free_energy_at_25_C_kJ_per_mol": {"PBE0-D3(BJ)": 74.9, "r²SCAN-D4": 42.8, "ωB97M-V in C-PCM": 84.5}, "energy_without_thermal_terms_by_ωB97M-V_kJ_per_mol": 23.8, "centre": "Si10", "centre's_charge": 0.56, "centre's_neighbours": [{"atoms": "Si10–H11", "group": "H, which leaves", "length_ang": 1.623, "bond_order": 0.52, "charge": -0.16}, {"atoms": "Si10–Si4", "group": "SiH(Si)(Si)", "length_ang": 2.377, "bond_order": 0.9, "charge": -0.01, "angle_from_the_leaving_atom": 91}, {"atoms": "Si10–Si8", "group": "SiH(Si)(Si)", "length_ang": 2.357, "bond_order": 0.93, "charge": -0.02, "angle_from_the_leaving_atom": 98}, {"atoms": "Si10–O12", "group": "O(O)", "length_ang": 1.749, "bond_order": 0.56, "charge": -0.56, "hydrogen_bonds_accepted": 1, "angle_from_the_leaving_atom": 61}, {"atoms": "Si10–H31", "group": "H", "length_ang": 1.516, "bond_order": 0.8, "charge": -0.21, "angle_from_the_leaving_atom": 154}], "other_changing_bonds": [{"atoms": "H11–O12", "length_ang": 1.715, "bond_order": 0.22}, {"atoms": "O12–O13", "length_ang": 1.704, "bond_order": 0.71}]}, {"point": "the products' complex", "molecules": "Si₁₀H₁₅O⁻ + 4 H₂O", "free_energy_at_25_C_kJ_per_mol": {"PBE0-D3(BJ)": -396.5, "r²SCAN-D4": -401.6, "ωB97M-V in C-PCM": -400.1}, "energy_without_thermal_terms_by_ωB97M-V_kJ_per_mol": -482.0, "centre": "Si10", "centre's_charge": 0.78, "centre's_neighbours": [{"atoms": "Si10–H11", "group": "H(O), which leaves", "length_ang": 4.704, "bond_order": 0, "charge": 0.38}, {"atoms": "Si10–Si4", "group": "SiH(Si)(Si)", "length_ang": 2.364, "bond_order": 0.91, "charge": -0.04}, {"atoms": "Si10–Si8", "group": "SiH(Si)(Si)", "length_ang": 2.364, "bond_order": 0.91, "charge": -0.04}, {"atoms": "Si10–O13", "group": "O", "length_ang": 1.613, "bond_order": 0.92, "charge": -1.02, "hydrogen_bonds_accepted": 3}, {"atoms": "Si10–H31", "group": "H", "length_ang": 1.502, "bond_order": 0.87, "charge": -0.18}]}], "barrier": {"at_25_C_kJ_per_mol": {"ωB97M-V": 90.5, "PBE0-D3(BJ)": 74.9, "r²SCAN-D4": 46.7, "LC-ωPBE-D3(BJ)": 115.5, "ωB97M-V in C-PCM": 84.5}, "range_over_the_methods_kJ_per_mol": 68.8, "that_range_as_percent_of_ωB97M-V's_barrier": 76, "by_ωB97M-V_it_runs": "from the separate reactants to saddle 2", "its_parts_by_ωB97M-V_kJ_per_mol": {"energy_in_a_vacuum": -60.3, "the_continuum": 84.1, "zero_point_energy": 6.2, "thermal_enthalpy": -2.5, "minus_T_times_entropy": 62.9}, "the_same_rise_by_the_structures'_B3LYP-D4_kJ_per_mol": 91.2}, "rates": [{"celsius": 25, "barrier_by_ωB97M-V_kJ_per_mol": 90.5, "log10_of_the_rate_per_second_with_1_mol_per_L_of_etchant": {"ωB97M-V": -3.1, "PBE0-D3(BJ)": -0.3, "r²SCAN-D4": 4.6, "LC-ωPBE-D3(BJ)": -7.4, "ωB97M-V in C-PCM": -2.0}, "log10_of_the_dilute_rate_constant_from_the_separate_reactants_by_ωB97M-V_L_per_mol_s": -3.1}, {"celsius": 80, "barrier_by_ωB97M-V_kJ_per_mol": 101.8, "log10_of_the_rate_per_second_with_1_mol_per_L_of_etchant": {"ωB97M-V": -2.2, "PBE0-D3(BJ)": 0.1, "r²SCAN-D4": 4.3, "LC-ωPBE-D3(BJ)": -5.9, "ωB97M-V in C-PCM": -1.3}}], "net_reaction": {"about": "That bond's reaction with the neutral reagent, between separate molecules in the continuum with no explicit water, each at 1 mol/L but for water, which is pure. The path's own products may differ from these, as by taking up water. Against eight measured equilibria, ωB97M-V's net reactions are 28 kJ/mol (109%) too favourable for the four in which HF replaces a borate's OH, and 6 (47%) off on average for the rest.", "smiles": "OO + [SiH2]1[SiH]2[SiH2][SiH]3[SiH2][SiH]1[SiH2][SiH]([SiH2]2)[SiH2]3 >> O + O[SiH]1[SiH]2[SiH2][SiH]3[SiH2][SiH]([SiH2]2)[SiH2][SiH]1[SiH2]3", "free_energy_at_25_C_kJ_per_mol": {"ωB97M-V": -401.6, "PBE0-D3(BJ)": -395.0, "r²SCAN-D4": -397.4, "CCSD(T)": -411.4, "ωB97M-V in C-PCM": -399.1}, "energy_without_thermal_terms_by_ωB97M-V_kJ_per_mol": -419.6}, "starts_in_the_search": 7946, "series": ["Si–H on cages cut from silicon, in which what changes is the site", "SiH–H on an edge of a ten-atom cage cut from silicon and capped with H, as on a (100) face with each etchant"], "structures_ang": {"the separate cluster": ["Si 2.608 -0.470 -0.555", "Si 1.339 -1.629 1.045", "Si -0.480 -2.666 -0.016", "Si -1.821 -1.046 -1.058", "Si -0.543 0.114 -2.649", "Si 1.279 1.159 -1.601", "Si 0.479 2.664 0.014", "Si -0.793 1.516 1.619", "Si 0.545 -0.113 2.651", "Si -2.605 0.468 0.556", "H 3.126 -1.426 -1.574", "H 3.776 0.179 0.103", "H 2.189 -2.660 1.708", "H -1.287 -3.418 0.986", "H 0.016 -3.638 -1.030", "H -2.979 -1.706 -1.727", "H -0.052 -0.833 -3.688", "H -1.392 1.138 -3.322", "H 2.089 1.896 -2.615", "H -0.364 3.701 -0.643", "H 1.624 3.352 0.674", "H -1.299 2.478 2.642", "H -0.253 -0.840 3.678", "H 1.694 0.539 3.339", "H -3.433 -0.253 1.562", "H -3.466 1.494 -0.097"], "the reactants' complex": ["Si -0.112 2.847 -2.320", "Si 0.441 3.770 -0.233", "Si -1.213 3.174 1.325", "Si -1.320 0.833 1.510", "Si -1.901 0.009 -0.605", "Si -0.213 0.505 -2.150", "Si 1.923 -0.206 -1.504", "Si 2.414 0.588 0.641", "Si 2.520 2.930 0.467", "Si 0.787 0.148 2.265", "H 1.117 1.034 3.426", "O 0.234 -2.189 0.308", "O 1.363 -3.006 0.757", "O -0.335 -3.529 -1.835", "O -1.589 -3.192 1.833", "O -2.269 -4.866 -0.309", "H -1.425 3.392 -2.769", "H 0.909 3.247 -3.330", "H 0.510 5.257 -0.345", "H -0.896 3.783 2.648", "H -2.528 3.720 0.883", "H -2.371 0.473 2.507", "H -3.127 0.743 -1.040", "H -2.250 -1.432 -0.583", "H -0.565 -0.060 -3.487", "H 2.166 -1.655 -1.692", "H 2.874 0.496 -2.423", "H 3.745 0.086 1.094", "H 2.879 3.535 1.782", "H 3.569 3.334 -0.513", "H 0.832 -1.235 2.805", "H -0.106 -2.944 -1.028", "H 1.579 -2.613 1.620", "H -0.717 -2.928 -2.490", "H -0.889 -2.732 1.238", "H -2.276 -2.528 1.986", "H -1.637 -4.460 -0.947", "H -2.124 -4.331 0.505"], "saddle 1": ["Si -2.591 -0.600 -3.355", "Si -1.982 -2.403 -1.981", "Si 0.230 -3.032 -2.438", "Si 1.655 -1.226 -1.984", "Si 1.064 0.495 -3.467", "Si -1.125 1.199 -3.007", "Si -1.252 1.857 -0.759", "Si -0.657 0.092 0.670", "Si -2.088 -1.724 0.261", "Si 1.586 -0.473 0.280", "H 2.535 0.667 0.212", "O 1.706 0.316 2.659", "O 3.082 0.110 3.101", "O 1.485 2.900 2.373", "O 0.209 0.064 4.774", "O -0.529 2.752 4.333", "H -3.990 -0.184 -3.053", "H -2.546 -1.018 -4.785", "H -2.916 -3.545 -2.210", "H 0.345 -3.470 -3.859", "H 0.582 -4.205 -1.586", "H 3.046 -1.655 -2.337", "H 1.152 0.051 -4.888", "H 1.990 1.654 -3.311", "H -1.512 2.336 -3.894", "H -0.336 3.011 -0.520", "H -2.635 2.316 -0.448", "H -0.896 0.546 2.065", "H -3.484 -1.329 0.604", "H -1.721 -2.867 1.144", "H 2.128 -1.647 1.013", "H 3.269 -0.796 2.798", "H 1.195 3.068 1.464", "H 1.600 1.893 2.437", "H 0.801 -0.010 5.537", "H 0.821 0.118 3.963", "H -0.346 1.817 4.577", "H 0.123 2.922 3.616"], "intermediate 1": ["Si 2.549 -2.139 -2.694", "Si 0.755 -1.031 -3.721", "Si -1.209 -1.562 -2.557", "Si -1.121 -0.996 -0.278", "Si 0.789 -1.979 0.675", "Si 2.757 -1.420 -0.470", "Si 2.944 0.916 -0.415", "Si 0.940 1.819 -1.245", "Si 1.041 1.287 -3.531", "Si -1.157 1.338 0.112", "H -0.430 1.959 1.261", "O -2.666 1.021 1.150", "O -3.168 2.252 1.756", "O -0.648 -0.018 4.320", "O -2.948 -0.789 3.106", "O -1.593 2.536 3.977", "H 2.340 -3.615 -2.742", "H 3.811 -1.854 -3.436", "H 0.636 -1.485 -5.139", "H -1.476 -3.027 -2.663", "H -2.366 -0.872 -3.200", "H -2.277 -1.723 0.337", "H 0.616 -3.462 0.692", "H 0.913 -1.549 2.100", "H 3.922 -2.105 0.166", "H 3.161 1.311 1.011", "H 4.184 1.323 -1.144", "H 1.180 3.308 -1.208", "H -0.070 1.937 -4.292", "H 2.303 1.688 -4.226", "H -1.893 2.277 -0.786", "H -2.591 2.356 2.560", "H 0.088 -0.240 3.729", "H -1.448 -0.416 3.888", "H -2.973 -1.672 2.708", "H -2.865 -0.160 2.336", "H -0.864 3.133 3.750", "H -1.166 1.653 4.113"], "saddle 2": ["Si -0.449 2.592 -3.325", "Si -1.991 2.370 -1.569", "Si -3.049 0.284 -1.758", "Si -1.451 -1.425 -1.588", "Si 0.044 -1.204 -3.385", "Si 1.140 0.866 -3.233", "Si 2.263 0.982 -1.176", "Si 0.735 0.747 0.589", "Si -0.834 2.484 0.470", "Si -0.339 -1.350 0.511", "H -1.718 -0.917 1.250", "O -0.747 -2.086 2.045", "O 0.354 -3.192 2.728", "O 2.802 -2.078 2.705", "O -0.718 -0.286 4.149", "O 2.044 -0.240 4.688", "H -1.164 2.551 -4.632", "H 0.237 3.913 -3.235", "H -2.995 3.473 -1.656", "H -4.072 0.152 -0.680", "H -3.778 0.225 -3.058", "H -2.169 -2.729 -1.754", "H 1.061 -2.295 -3.352", "H -0.654 -1.298 -4.700", "H 2.108 1.026 -4.359", "H 2.993 2.279 -1.084", "H 3.287 -0.101 -1.112", "H 1.495 0.906 1.865", "H -0.175 3.817 0.583", "H -1.801 2.378 1.601", "H 0.804 -2.294 0.193", "H 0.216 -3.940 2.124", "H 1.908 -2.511 2.628", "H 2.967 -1.680 1.837", "H -0.773 -0.921 3.396", "H -1.029 0.555 3.780", "H 1.075 -0.208 4.526", "H 2.376 -0.843 3.986"], "the products' complex": ["Si 3.425 1.448 -2.117", "Si 2.905 0.660 0.032", "Si 1.263 2.048 0.972", "Si -0.682 1.988 -0.339", "Si -0.136 2.790 -2.478", "Si 1.500 1.424 -3.458", "Si 0.685 -0.772 -3.588", "Si 0.134 -1.556 -1.445", "Si 2.084 -1.532 -0.139", "Si -1.530 -0.217 -0.432", "H -2.226 -0.985 4.156", "O -1.045 -2.968 2.157", "O -1.943 -0.768 1.027", "O -4.281 -1.623 2.025", "O -2.418 -1.921 4.389", "O -1.853 0.604 3.269", "H 3.965 2.835 -2.031", "H 4.480 0.593 -2.730", "H 4.135 0.679 0.878", "H 1.795 3.437 1.074", "H 0.967 1.588 2.360", "H -1.687 2.914 0.268", "H -1.348 2.806 -3.345", "H 0.370 4.190 -2.398", "H 1.834 1.927 -4.823", "H -0.516 -0.800 -4.470", "H 1.716 -1.647 -4.216", "H -0.332 -2.972 -1.567", "H 3.135 -2.406 -0.735", "H 1.798 -2.058 1.227", "H -2.683 -0.181 -1.393", "H -1.334 -2.135 1.672", "H -3.467 -1.288 1.560", "H -3.942 -1.821 2.917", "H -1.902 -2.415 3.714", "H -0.082 -2.897 2.222", "H -0.938 0.892 3.405", "H -1.847 0.136 2.379"]}, "run_times": ["search by a learned potential (OrbMol-v2) plus a model of solvation (38 atoms): 1,382 s on 32 vCPUs (AMD EPYC).", "convergence of saddles, with the descents to their ends, by B3LYP-D4 in C-PCM water, in PySCF, 2 runs (38 atoms): 1,811 to 3,152 s each on 16 vCPUs (AMD EPYC).", "relaxation of the lowest candidates by B3LYP-D4 in C-PCM water, in PySCF, 5 runs (26 to 38 atoms): 52 to 1,444 s each on 16 vCPUs (AMD EPYC, Intel Xeon).", "vibrations by B3LYP-D4 in C-PCM water, in PySCF, 12 runs (26 to 38 atoms): 543 to 1,776 s each on 32 vCPUs (AMD EPYC, Intel Xeon).", "search by a learned potential (OrbMol-v2) plus a model of solvation, 3 runs (12 to 27 atoms): 37 to 329 s each on 16 vCPUs (AMD EPYC).", "relaxation of the lowest candidates by B3LYP-D4 in C-PCM water, in PySCF, 3 runs (3 to 12 atoms): 17 to 139 s each on 4 vCPUs (AMD EPYC).", "vibrations by B3LYP-D4 in C-PCM water, in PySCF, 3 runs (3 to 12 atoms): 7 to 170 s each on 4 vCPUs (AMD EPYC).", "search by a learned potential (OrbMol-v2) plus a model of solvation, 2 runs (3 to 4 atoms): 10 to 60 s each on 4 vCPUs (AMD EPYC).", "def2-TZVPD single points in PySCF, in four functionals in SMD water, and in ωB97M-V also in C-PCM and a vacuum, 5 runs (38 atoms): 907 to 1,075 s each on 16 vCPUs (AMD EPYC, Intel Xeon).", "def2-TZVPD single points in PySCF, in four functionals in SMD water, and in ωB97M-V also in C-PCM and a vacuum, 4 runs (3 to 26 atoms): 18 to 874 s each on 4 vCPUs (AMD EPYC, Intel Xeon).", "def2-TZVPD single points in PySCF, in four functionals in SMD water, and in ωB97M-V also in C-PCM and a vacuum (27 atoms): 688 s on 8 vCPUs (AMD EPYC)."]}